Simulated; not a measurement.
{"series": "Films of Ti2AlN (211 MAX phase) with diffuse faces", "what_changes": "the face and the current's direction", "about": "These values are gathered from the members' own records, and the series may have further members that aren't given here. A pair of members is compared in the methods that have both. The methods disagree on it if two put it in opposite orders, each by more than any stated margin, and it's otherwise too close to tell if one is within that margin. Signs are counted likewise. A percentage is null where the mean size is within the margin. Agreement between methods doesn't show that they're right.", "quantities": [{"quantity": "the resistivity at 10 nm and 295 K, in µΩ cm", "methods_and_checks": ["Plane-wave PAW DFT, on perfect crystals, each at its functional's own 0 K lattice. Each film or square line is a flawless single crystal at 295 K, with the bulk's bands, and with walls that are assumed to scatter every electron diffusely. Grain boundaries, liners, surface states and confinement are left out, so the narrowest widths only show that model's limit. It's solved in the relaxation-time approximation, in which each state takes the transport time of the nearest patch of the Fermi surface in the bulk's full Boltzmann solution for scattering by phonons. A mean is over 192 evenly spread orientations, as for long grains in series. This model passed its lab check on elemental metals' films. With diffuse faces the main method differed from 16 measured rises in resistivity of thin single-crystal films, of 6 elemental metals and nearly all from one laboratory, by 39% on average (12 too low), where our limit for passing is 50%, and gave about half of the one magnet's. It differed from 12 less certain values by a factor of 1.5 on average. An earlier study of this model missed a stricter limit on more films. Lines are unchecked. No compound has a firm check. The indices count a conventional cell whose a, b and c are 2.98, 2.98 and 13.62 Å."], "members": [{"member": "(0001), with the current along [11-20]", "r²SCAN": 18.9, "PBEsol": 19.7, "RPBE": 21.8}, {"member": "(0001), with the current at right angles to [11-20]", "r²SCAN": 18.9, "PBEsol": 19.7, "RPBE": 21.8}, {"member": "(10-10), with the current along [-12-10]", "r²SCAN": 22.5, "PBEsol": 23.0, "RPBE": 25.3}, {"member": "(10-10), with the current at right angles to [-12-10]", "r²SCAN": 28.8, "PBEsol": 26.7, "RPBE": 30.3}, {"member": "(11-20), with the current along [1-100]", "r²SCAN": 22.8, "PBEsol": 23.6, "RPBE": 25.8}, {"member": "(11-20), with the current at right angles to [1-100]", "r²SCAN": 29.0, "PBEsol": 26.9, "RPBE": 30.5}, {"member": "(10-11), with the current along [-12-10]", "r²SCAN": 22.5, "PBEsol": 23.0, "RPBE": 25.3}, {"member": "(10-11), with the current at right angles to [-12-10]", "r²SCAN": 29.7, "PBEsol": 27.7, "RPBE": 31.3}], "agreement": {"margin": 0.3, "all methods": {"on_each_member's_sign": {"agree": 8, "disagree": 0}, "on_each_pair's_order": {"agree": 23, "disagree": 0, "too_close_to_tell": 5}}, "PBEsol against r²SCAN": {"on_each_member's_sign": {"agree": 8, "disagree": 0}, "on_each_pair's_order": {"agree": 23, "disagree": 0, "too_close_to_tell": 5}, "mean_difference": -0.35, "mean_absolute_difference_as_percent_of_the_mean_size": 5.0, "mean_absolute_difference_in_changes_between_members_as_percent_of_their_mean_size": 29.7}, "RPBE against r²SCAN": {"on_each_member's_sign": {"agree": 8, "disagree": 0}, "on_each_pair's_order": {"agree": 23, "disagree": 0, "too_close_to_tell": 5}, "mean_difference": 2.38, "mean_absolute_difference_as_percent_of_the_mean_size": 9.8, "mean_absolute_difference_in_changes_between_members_as_percent_of_their_mean_size": 14.7}}}]}